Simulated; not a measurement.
{"formula": "CuZn", "space_group": "Pm-3m", "property": "sound speeds, the Debye temperature, and rough estimates of the thermal conductivity", "method": {"name": "Christoffel's equation for sound, starting from the crystal as relaxed in r²SCAN+D4", "program": "dft", "run_in": "r²SCAN+D4", "by_quantity": ["Debye temperature, longitudinal speed of sound, transverse speed of sound: r²SCAN+D4, from the elastic constants"], "in_general": "The elastic constants, from strained cells in the ground state's own method, give the speeds and the Debye temperature. Cahill's model gives the conductivity of a glass, and Slack's formula a rough one for the crystal, with no scattering calculated and the anharmonicity guessed from Poisson's ratio. In our test on 51 measured crystals, with r²SCAN's elastic constants, Slack's was typically off by a factor of 2.6, either way. The ground state's own program gives the stresses. Our own scripts fit the elastic constants to them, and apply the published formulas."}, "structure": {"cell": {"a": 2.906}, "sites": [["Cu", "1a", 0, 0, 0], ["Zn", "1b", 0.5, 0.5, 0.5]], "relaxed_in": "r²SCAN+D4", "starting_structure": "a measured one from the Crystallography Open Database"}, "values": {"longitudinal_sound_speed_of_a_polycrystal_in_km/s": 4.77, "shear_sound_speed_of_a_polycrystal_in_km/s": 2.2, "Debye_mean_of_the_sound_speeds_in_km/s": 2.23, "highest_sound_speed_in_any_direction_in_km/s": 5.66, "lowest_sound_speed_in_any_direction_in_km/s": 0.99, "acoustic_impedance_of_a_polycrystal_in_MRayl": 41.6, "Debye_temperature_from_the_elastic_constants_in_K": 288, "least_lattice_thermal_conductivity_at_300_K_by_Cahill's_model_in_W/(m_K)": 0.87, "lattice_thermal_conductivity_at_300_K_by_Slack's_formula_in_W/(m_K)": null}, "notes_on_the_results": {"notes": ["Sound, from the elastic constants by the DFT code's r²SCAN+D4: in a polycrystal 4.77 km/s lengthwise and 2.20 in shear, from a bulk modulus of 142 GPa, a shear modulus of 42.2 GPa and a density of 8.72 g/cm³. Its acoustic impedance is 41.6 MRayl.", "The three waves' speeds in km/s are 4.19, 3.43 and 3.43 along a. Over all directions they range from 0.99 to 5.66.", "Debye temperature: 288 K, from a mean speed of 2.23 km/s, which is over the single crystal's directions and weights the slowest waves most.", "Cahill's model gives 0.87 W/(m K) at 300 K for the conductivity that its lattice would have as a glass, which is roughly the least that it could have.", "In r²SCAN+D4 it is a metal, whose electrons carry and scatter heat, so Slack's estimate is left out.", "A scan of these strained cells with the program dftd4 found no sharp step in D4."]}, "run_times": {"this_calculation": ["r²SCAN+D4 relaxation in a fixed cell for the elastic constants, 2 runs (2 atoms, 28×28×28 k-mesh, 1 step): 8 to 12 s each on 16 vCPUs (AMD EPYC).", "r²SCAN+D4 relaxation in a fixed cell for the elastic constants (2 atoms, 28×28×28 k-mesh, 1 step): 21 s on 4 vCPUs (Intel Xeon).", "dftd4, D4 dispersion coefficients under strain (2 atoms): 1 s on 4 vCPUs (AMD EPYC).", "Together these used 6.8 vCPU-minutes."]}}